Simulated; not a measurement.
{"material": "amorphous Sb₂₅Ge₁₀Se₅₅S₁₀", "nominal_atomic_percent": {"Ge": 10.0, "S": 10.0, "Sb": 25.0, "Se": 55.0}, "how_its_cells_were_made": "A learned potential (a NEP) cooled 6 melts of about 100 atoms (starting temperature 1200 K) at 0.7 K/ps, under 0.3 GPa, and another, PET-MAD, annealed them. VASP, in r²SCAN+rVV10 without spin, then relaxed each glass's atoms and volume at 0 K. The melts were cooled under a load, which was chosen to bring six trial glasses near their measured densities. So fast a quench leaves more disorder than a real glass has, and the composition may really crystallise or unmix.", "cell": "Number 5 of 6. One cell's values scatter about the glass's.", "atoms_in_the_cell": {"Ge": 10, "S": 10, "Sb": 24, "Se": 54}, "structure": {"method": "A learned potential's quench, last relaxed in r²SCAN+rVV10 by our DFT code.", "cubic_cell_side_angstrom": 14.368, "positions_angstrom": {"Ge": [[0.46, 1.01, 14.26], [12.46, 3.84, 0.09], [6.86, 4.45, 0.99], [1.52, 10.09, 13.78], [3.54, 3.88, 6.11], [9.77, 10.69, 13.92], [0.79, 4.53, 8.68], [3.52, 0.39, 4.7], [2.09, 12.17, 6.42], [4.41, 10.26, 1.6]], "S": [[8.95, 9.97, 8.51], [1.26, 10.17, 6.71], [8.65, 10.75, 1.47], [8.77, 4.15, 8.2], [7.59, 6.02, 14.0], [2.32, 8.06, 14.07], [0.45, 1.12, 2.11], [0.56, 6.26, 10.01], [0.35, 13.27, 13.51], [7.94, 4.2, 2.88]], "Sb": [[5.87, 9.53, 9.49], [13.37, 12.43, 1.0], [6.47, 4.54, 12.25], [12.71, 6.2, 11.39], [10.64, 11.8, 3.66], [2.53, 1.03, 8.75], [5.08, 0.17, 11.73], [2.49, 2.66, 1.91], [7.58, 1.25, 9.15], [2.65, 10.8, 9.94], [14.07, 4.38, 3.03], [1.05, 6.67, 5.83], [9.52, 4.39, 10.65], [4.44, 8.13, 12.75], [11.69, 1.24, 8.73], [9.65, 9.22, 10.83], [6.52, 5.05, 8.21], [13.67, 9.83, 4.96], [10.94, 11.11, 7.62], [6.05, 6.76, 4.53], [9.86, 8.26, 5.3], [7.04, 12.52, 0.84], [9.68, 5.95, 2.46], [10.62, 13.1, 11.03]], "Se": [[9.11, 1.79, 11.19], [10.78, 5.02, 13.38], [4.52, 1.15, 2.71], [12.84, 12.27, 5.08], [3.12, 4.86, 8.22], [12.73, 1.05, 6.33], [4.99, 14.2, 6.55], [10.81, 7.1, 9.81], [2.94, 5.45, 4.44], [5.25, 2.4, 10.38], [3.01, 11.72, 0.34], [5.87, 3.43, 6.19], [0.5, 2.43, 9.76], [6.81, 2.6, 13.91], [2.55, 2.0, 13.75], [0.69, 10.36, 11.59], [10.8, 2.21, 5.7], [4.5, 5.09, 1.28], [10.52, 8.56, 13.37], [0.85, 13.58, 7.87], [8.28, 11.19, 12.14], [4.07, 5.26, 13.34], [2.67, 13.95, 10.94], [13.9, 9.92, 0.73], [13.96, 4.7, 6.64], [4.43, 11.95, 6.89], [0.11, 5.04, 0.55], [7.25, 7.75, 10.8], [7.97, 7.99, 3.24], [9.79, 13.75, 8.47], [12.96, 14.06, 10.36], [11.3, 9.25, 3.24], [9.03, 11.27, 5.59], [12.27, 8.75, 6.91], [3.15, 8.93, 3.14], [6.57, 13.36, 9.97], [11.13, 12.68, 13.97], [11.77, 10.82, 10.49], [12.02, 4.1, 9.96], [4.65, 8.92, 4.94], [2.05, 2.07, 5.59], [5.92, 8.91, 0.36], [14.08, 6.92, 3.63], [10.59, 5.78, 4.84], [5.68, 11.82, 2.91], [2.08, 12.97, 4.18], [11.66, 3.52, 2.32], [7.01, 7.27, 6.89], [8.29, 0.28, 1.71], [12.88, 1.87, 13.22], [7.66, 0.62, 3.96], [9.44, 0.19, 5.35], [4.7, 10.84, 11.6], [3.58, 8.34, 9.29]]}}, "density": {"method": "The volume that VASP's r²SCAN+rVV10 gave after the learned potential's quench.", "known_error": "It was about 4% under the measured density in 32 chalcogenide glasses and films.", "g_per_cm3": 4.61}, "thermal_conductivity": {"method": "Calculated by the harmonic theory of Allen and Feldman, in r²SCAN+rVV10 without spin, by our plane-wave PAW DFT code. That relaxed the cell's atoms again at its volume, to 0.003 eV/Å, and found its force constants by perturbation theory, at 300 eV and Γ. They were interpolated to 4×4×4 wavevectors, with the long-ranged forces of the Born charges. A mode's diffusivity sums its couplings to the others by the heat flux, and we gave that sum's delta function a Gaussian's standard deviation of 0.39 meV, which is four spacings of the lower half of the modes. The modes have Bose–Einstein statistics, and the structure is frozen at every temperature. Anharmonicity, the long free paths of sound waves, any electrons' heat and a film's interfaces are left out.", "known_error": "It usually reads low, and it failed its check on changes. For about 35 chalcogenide glasses and films at room temperature, it gave a median of about 0.75 of the measured value, and 0.6 to 1.15 for eight in ten. Most bulk selenides read about 0.7, as did Ge₂Sb₂Te₅, the best-measured film, while one laboratory's films and two Te-rich glasses mostly read high. It followed the changes among bulk Ge–Ga–Se glasses, but among like tellurides it did worse than assuming none. Other temperatures are unchecked, and many such glasses soften or crystallise below 600 K.", "at_300_k_w_per_m_k": 0.144, "along_x_y_and_z_at_300_k_w_per_m_k": [0.149, 0.146, 0.139], "by_temperature_w_per_m_k": {"100 K": 0.13, "150 K": 0.138, "200 K": 0.142, "250 K": 0.143, "300 K": 0.144, "400 K": 0.145, "500 K": 0.146, "600 K": 0.146}}, "dielectric_response": {"method": "Perturbation theory in r²SCAN+rVV10 by our DFT code, on one shifted k-point, with the ions' part from the harmonic modes at Γ. One soft mode can dominate that part in a cell.", "known_error": "These weren't checked against measurements, and defect levels in a quenched cell's gap can inflate them. In 99 chalcogenide cells the electronic constant was a median 6% above that of a method in VASP, and the static one 9%. In this cell, the program warned that the k-points may be too few for this response.", "electronic_dielectric_constant": 8.62, "static_dielectric_constant": 17.1, "mean_born_charges_e": {"Ge": 2.61, "S": -2.0, "Sb": 3.0, "Se": -1.44}}, "run_times": ["r²SCAN+rVV10 relaxation, perturbation theory with a field and Allen–Feldman sums in our DFT code (98 atoms): 1,033 s on 16 vCPUs (AMD EPYC)."]}